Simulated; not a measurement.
{"formula": "PbSe", "space_group": "Fm-3m", "property": "the optical frequencies, with the atoms that move in each", "method": {"name": "lattice dynamics at Γ, starting from the crystal as relaxed in r²SCAN+rVV10", "program": "our DFT code", "run_in": "r²SCAN+rVV10", "as_run": ["Our DFT code calculated the vibrations at Γ from displacements in r²SCAN+rVV10, for the relaxed crystal."], "in_general": "The harmonic frequencies at the zone centre of the primitive cell are calculated in the ground state's own method and magnetic order, for a metal or an insulator. They leave out the longitudinal shift, anharmonicity and the rest of the zone, so they can't show that a crystal is stable. Against 15 or more crystals' measurements, r²SCAN's and HSE06's highest frequency was typically 2 or 3% off, more if soft. Our DFT code gives the force constants, or VASP the forces on displaced atoms, from which our own scripts take them. The scripts impose the crystal's symmetry and the acoustic sum rule, and find the modes."}, "notes": ["Our DFT code calculated the vibrations at Γ from displacements in r²SCAN+rVV10, for the relaxed crystal."], "values": {"lowest_optical_vibration_at_Γ_in_cm⁻¹": 44, "highest_vibration_at_Γ_without_the_longitudinal_shift_in_cm⁻¹": 44}, "structure": {"cell": {"a": 6.14}, "sites": [["Pb", "4a", 0, 0, 0], ["Se", "4b", 0.5, 0.5, 0.5]], "relaxed_in": "r²SCAN+rVV10", "starting_structure": "a measured one from the Crystallography Open Database"}, "notes_on_the_results": {"notes": ["Optical vibrations at Γ in cm⁻¹: 44 (×3). Its kinetic energy is 72% Se and 28% Pb. In a polar crystal these are the transverse frequencies.", "Each element's frequency in cm⁻¹, if one of its atoms moved in every primitive cell, all in step, with the other atoms held, as a root mean square over sites and directions: Pb 23 and Se 37. The root mean square of all the frequencies at Γ, with the three acoustic ones as zero, is 31 cm⁻¹."]}, "run_times": {"this_calculation": ["Our DFT code, r²SCAN+rVV10 finite-difference Γ-point phonons with their ground state (2 atoms, 9×9×9 k-mesh): 13 s on 4 vCPUs (Intel Xeon).", "Our DFT code, r²SCAN+rVV10 finite-difference Γ-point phonons with their ground state (2 atoms, 14×14×14 k-mesh): 38 s on 16 vCPUs (Intel Xeon).", "Together these used 11 vCPU-minutes."]}}